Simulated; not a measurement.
{"formula": "Ni3Sn2S2", "space_group": "R-3m", "property": "electron–phonon coupling and superconductivity", "method": {"name": "Harmonic phonons and their coupling to the electrons by linear response in PBEsol, with spin–orbit coupling, and then the isotropic Eliashberg equations, with an assumed μ* of 0.13, the conventional value (arXiv:cond-mat/9604124), which we take at the phonons' root mean square energy", "program": "dft", "known_error": "In our tests on 11 heavy superconductors it gave 0.4 to 3.4 times the measured transition temperatures, and typically 0.8 times."}, "notes": ["The mesh of phonons stands for a supercell 13 Å wide. The electrons' smearing of 0.4 eV, with which the phonons were calculated, can hide a weak charge-density wave. For the sums over the Fermi surface, the phonons and their coupling were interpolated onto a much denser mesh.", "Spin fluctuations are left out, and if they are strong here they would lower the transition, or remove it.", "In our test, V and two compounds of Ni got three to five times their measured transitions, and other crystals that are rich in V, Cr or Ni may too.", "A transition temperature of zero means that none was found down to 0.1 K.", "Our own script gets the gap at 0 K, which is Δ and not 2Δ, from the isotropic transition by Mitrović's fit, the coherence length from that gap, and the penetration depth from λ and the plasma energy, as means over directions for a crystal without defects.", "It's in PBEsol since we don't run r²SCAN's linear response with spin–orbit coupling."], "caution": "Some of these results are doubtful; see the notes after them.", "structure": {"cell": {"a": 5.503, "c": 13.048}, "sites": [["Ni", "9d", 0.5, 0, 0.5], ["Sn", "3a", 0, 0, 0], ["Sn", "3b", 0, 0, 0.5], ["S", "6c", 0, 0, 0.2794]], "relaxed_in": "r²SCAN", "starting_structure": "a measured one from the Crystallography Open Database"}, "values": {"electron_phonon_coupling_lambda": 0.39, "lambda_by_the_element_that_moves": {"Ni": 0.18, "Sn": 0.13, "S": 0.07}, "three_lowest_branches_share_of_lambda_percent": 22, "most_strongly_coupled_share_of_the_zone_that_gives_half_of_lambda_percent": 45, "superconducting_temperature_K": 0.2, "superconducting_temperature_at_other_mu_star_K": {"0.10": 0.5, "0.16": 0}, "superconducting_temperature_anisotropic_K": 0.23, "superconducting_temperature_by_mcmillans_formula_K": 0.23, "superconducting_temperature_by_allen_and_dynes_formula_K": 0.23, "superconducting_gap_meV": 0.03, "london_penetration_depth_nm": 76, "coherence_length_nm": 1700, "sommerfeld_coefficient_with_phonon_enhancement_mJ_per_K2_per_mol_of_formula_units": 11, "states_of_both_spins_at_fermi_level_per_eV_per_atom": 0.47, "plasma_energy_eV": 3.1, "root_mean_square_fermi_speed_1e6_m_per_s": 0.35, "coupling_weighted_logarithmic_mean_phonon_energy_meV": 15, "coupling_weighted_root_mean_square_phonon_energy_meV": 20, "lambda_times_mean_square_phonon_energy_meV2": 150, "phonon_energy_below_which_half_of_lambda_lies_meV": 14, "highest_phonon_energy_meV": 50}, "measured": ["The measured resistivity is 40 μΩ cm, at 300 K, by electrical transport measurement, on a hot-pressed polycrystal (Mangelis et al., Journal of Solid State Chemistry, 2017).", "A measured resistivity includes scattering by defects, and in a magnet by spins."], "ground_state": {"method": "r²SCAN", "program": "dft", "energy_above_hull_meV_per_atom": 1, "magnetic_order": "none"}, "notes_on_the_results": {"notes": ["The values aren't for the structure given, but for the one to which it relaxes again in PBEsol without spin–orbit coupling, where its volume is 2.9% smaller.", "The anisotropic transition temperature is from equations that let the gap vary over the Fermi surface, and follow the density of states away from the Fermi level. At a quarter of that temperature, the middle 90% of the states at the Fermi level have gaps of 0.023 to 0.042 meV, a spread of 58% of their mean. With a transition under 1 K, that spread is unsure, and isn't among the values.", "With an eighth of the points on the mesh for the Fermi surface, λ comes out within 1%, and the transition within 0.1 K. The full mesh's density of states is within 3% of the converged one. The phonons' own mesh wasn't refined. At q = (0, 0, 1.5) and q = (0.5, 0, 0.5) in the reciprocal axes of the cell that is given, where a distortion would double the primitive cell, the phonons are merely interpolated, so an instability there could be missed."]}, "run_times": {"this_property": ["PBEsol single point, 2 runs (7 atoms): 4 s (80 k-points) and 7 s (9×9×9 k-mesh) on 4 vCPUs (AMD EPYC).", "PBEsol relaxation (7 atoms, 7×7×7 k-mesh, 6 steps): 21 s on 4 vCPUs (Intel Xeon).", "PBEsol+SOC DFPT electron–phonon coupling with its ground state, Boltzmann resistivity and Eliashberg equations (7 atoms, 432 k-points, 16-point q-mesh, 8,192-point fine k- and q-mesh): 1.9 h on 60 vCPUs (Intel Xeon).", "Together these used 115 vCPU-hours."]}}